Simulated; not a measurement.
{"formula": "Sr2Ca8Mg", "space_group": "C2/m", "property": "Bader charges", "method": {"name": "r²SCAN, with Bader's analysis of the density", "program": "our DFT code", "known_error": "In our tests on over 100 crystals, our DFT code's and VASP's mean charges of an element differed by 0.01 e in the median, and by about 0.3 e at most, in perchlorates, where our DFT code's match a calculation with all the electrons."}, "notes": ["Sites are numbered by element in the order of the structure's list, and are given only where an element's atoms differ by 0.05 e or more.", "A Bader charge is not an oxidation state: in a salt it's usually smaller, and in an alloy it also counts how the atoms share the space.", "Our own script averages the atoms' charges, and gives any maximum of the density on a bond between two like atoms of a non-metal or metalloid to those atoms."], "caution": "Some of these results are doubtful; see the notes after them.", "structure": {"cell": {"a": 20.458, "b": 6.126, "c": 7.598, "beta": 94.01}, "sites": [["Sr", "4i", 0.2761, 0, 0.3472], ["Ca", "4i", 0.0845, 0, 0.417], ["Ca", "4i", 0.1607, 0, 0.8993], ["Ca", "4i", 0.3545, 0, 0.8301], ["Ca", "4i", 0.4649, 0, 0.2525], ["Mg", "2a", 0, 0, 0]], "relaxed_in": "r²SCAN", "starting_structure": "a calculated one from the Alexandria database"}, "values": {"mean_charges_e": null}, "ground_state": {"method": "r²SCAN", "program": "our DFT code", "energy_above_hull_meV_per_atom": 46, "magnetic_order": "ferromagnetic", "kind_of_order_is_decided_in_this_method": false}, "notes_on_the_results": {"notes": ["A run for this analysis departs from the ground state's: a moment differs by 1.20 μB. So one of the two isn't converged, or they are in different states. For that reason its figures, which follow, don't count as the crystal's values.", "Bader charges, in e, as each element's mean: Sr +0.85, Ca +0.14 and Mg −2.78.", "Where an element's atoms differ, their charges by site are: Ca1 +0.43, Ca2 +0.25, Ca3 −0.82 and Ca4 +0.68.", "The atoms' regions have mean volumes, in Å³, of: Sr 32.7, Ca 41.3 and Mg 79.1.", "The remaining notes are on the crystal's structure and ground state.", "The magnetic order is undecided, since the lowest states are too close to rank with confidence. DFT often gives a metal weak moments that the real one lacks, so this one's may not be real."]}, "run_times": {"this_property": ["Our DFT code, r²SCAN single point with Bader charges, 2 runs (11 atoms, 192 k-points, spin-polarised): 82 s to 2.1 min each on 16 vCPUs (AMD EPYC)."]}}